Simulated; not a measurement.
{"material": "amorphous Sb₃₀Ga₂₃Te₄₇", "nominal_atomic_percent": {"Ga": 23.0, "Sb": 30.0, "Te": 47.0}, "how_its_cells_were_made": "A learned potential (a NEP) cooled 6 melts of about 100 atoms (starting temperature 1200 K) at 0.7 K/ps, under 0.3 GPa, and another, PET-MAD, annealed them. VASP, in r²SCAN+rVV10 without spin, then relaxed each glass's atoms and volume at 0 K. The melts were cooled under a load, which was chosen to bring six trial glasses near their measured densities. So fast a quench leaves more disorder than a real glass has, and the composition may really crystallise or unmix.", "cell": "Number 3 of 6. One cell's values scatter about the glass's.", "atoms_in_the_cell": {"Ga": 23, "Sb": 29, "Te": 46}, "structure": {"method": "A learned potential's quench, last relaxed in r²SCAN+rVV10 by our DFT code.", "cubic_cell_side_angstrom": 14.76, "positions_angstrom": {"Ga": [[1.75, 6.42, 8.22], [0.59, 3.66, 10.92], [12.24, 5.46, 13.65], [0.75, 9.44, 4.87], [14.54, 1.49, 2.43], [13.01, 9.29, 12.73], [7.77, 14.46, 10.04], [3.08, 7.6, 0.92], [9.36, 8.1, 5.74], [8.17, 2.63, 12.6], [4.44, 8.76, 10.8], [10.84, 5.35, 2.98], [6.77, 11.15, 14.05], [1.8, 11.74, 10.91], [0.9, 0.0, 9.58], [1.06, 3.87, 14.67], [8.55, 9.8, 11.32], [12.67, 7.07, 9.99], [0.58, 2.72, 6.74], [11.7, 7.61, 5.92], [4.39, 8.71, 7.48], [5.22, 4.8, 14.54], [4.47, 6.66, 4.03]], "Sb": [[8.08, 9.88, 1.25], [2.63, 11.95, 8.36], [2.11, 13.79, 13.74], [7.25, 13.19, 7.78], [10.39, 0.33, 10.17], [7.88, 7.67, 7.88], [9.94, 1.73, 2.49], [9.86, 9.29, 9.1], [5.84, 0.61, 3.79], [9.27, 5.21, 8.28], [11.02, 12.29, 13.07], [11.49, 13.98, 6.01], [1.43, 14.02, 5.23], [7.54, 0.9, 6.19], [10.71, 6.34, 11.65], [3.57, 14.54, 9.33], [4.18, 10.74, 3.61], [2.67, 1.84, 13.98], [8.29, 4.23, 5.59], [14.74, 13.58, 11.78], [3.65, 2.52, 3.89], [14.26, 9.45, 1.45], [9.18, 14.28, 4.27], [11.68, 11.14, 4.05], [6.71, 11.91, 2.77], [11.94, 12.65, 10.16], [11.52, 9.03, 2.15], [11.52, 0.38, 13.71], [9.95, 12.02, 7.92]], "Te": [[8.52, 6.49, 3.8], [7.37, 2.96, 2.74], [12.69, 14.56, 1.51], [5.55, 6.87, 1.58], [0.61, 11.6, 3.41], [10.09, 11.86, 1.3], [1.77, 8.99, 7.33], [2.11, 9.3, 12.08], [4.27, 12.88, 5.4], [2.98, 10.0, 14.64], [7.24, 5.07, 12.95], [2.94, 1.55, 6.54], [0.45, 6.25, 10.5], [13.81, 3.31, 13.05], [10.46, 4.58, 0.57], [13.15, 9.77, 6.23], [3.05, 2.9, 11.37], [13.85, 1.26, 5.05], [5.11, 2.33, 0.61], [0.1, 4.04, 2.26], [5.66, 8.79, 5.18], [1.92, 7.33, 3.34], [8.8, 0.7, 14.44], [4.05, 13.11, 11.79], [2.77, 5.74, 13.79], [12.06, 5.7, 7.74], [5.46, 13.05, 0.49], [4.34, 6.58, 9.09], [8.21, 12.36, 12.06], [9.03, 10.62, 5.06], [10.63, 1.38, 7.59], [11.0, 3.41, 4.75], [10.39, 8.74, 13.16], [0.85, 5.2, 6.13], [13.49, 9.61, 10.18], [6.38, 8.78, 12.61], [5.31, 10.56, 9.1], [13.85, 11.35, 14.16], [14.09, 7.29, 14.11], [6.4, 1.58, 11.0], [12.84, 6.87, 3.64], [5.06, 4.75, 5.65], [14.75, 13.08, 7.68], [10.4, 2.98, 11.19], [2.15, 0.35, 2.37], [14.2, 2.17, 9.07]]}}, "density": {"method": "The volume that VASP's r²SCAN+rVV10 gave after the learned potential's quench.", "known_error": "It was about 4% under the measured density in 32 chalcogenide glasses and films.", "g_per_cm3": 5.68}, "thermal_conductivity": {"method": "Calculated by the harmonic theory of Allen and Feldman, in r²SCAN+rVV10 without spin, by our plane-wave PAW DFT code. That relaxed the cell's atoms again at its volume, to 0.003 eV/Å, and found its force constants by perturbation theory, at 420 eV and Γ. They were interpolated to 4×4×4 wavevectors. The long-ranged forces of the Born charges are left out in this cell, where the filled and empty levels at that k-point, which may be a defect's, lie within 0.5 eV, and the levels there are smeared by 0.05 eV. A mode's diffusivity sums its couplings to the others by the heat flux, and we gave that sum's delta function a Gaussian's standard deviation of 0.33 meV, which is four spacings of the lower half of the modes. The modes have Bose–Einstein statistics, and the structure is frozen at every temperature. Anharmonicity, the long free paths of sound waves, any electrons' heat and a film's interfaces are left out.", "known_error": "It usually reads low, and it failed its check on changes. For about 35 chalcogenide glasses and films at room temperature, it gave a median of about 0.75 of the measured value, and 0.6 to 1.15 for eight in ten. Most bulk selenides read about 0.7, as did Ge₂Sb₂Te₅, the best-measured film, while one laboratory's films and two Te-rich glasses mostly read high. It followed the changes among bulk Ge–Ga–Se glasses, but among like tellurides it did worse than assuming none. Other temperatures are unchecked, and many such glasses soften or crystallise below 600 K.", "at_300_k_w_per_m_k": 0.147, "along_x_y_and_z_at_300_k_w_per_m_k": [0.134, 0.144, 0.164], "by_temperature_w_per_m_k": {"100 K": 0.138, "150 K": 0.143, "200 K": 0.145, "250 K": 0.146, "300 K": 0.147, "400 K": 0.148, "500 K": 0.148, "600 K": 0.148}}, "run_times": ["r²SCAN+rVV10 relaxation, perturbation theory and Allen–Feldman sums in our DFT code (98 atoms): 3,539 s on 16 vCPUs (AMD EPYC)."]}